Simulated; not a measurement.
{"formula": "V3RuIr6", "space_group": "P2_1/m", "property": "electric field gradients and quadrupole couplings", "method": {"name": "r²SCAN", "program": "dft", "known_error": "These runs use the DFT code's usual PAW data, as the ground state did."}, "notes": ["The gradients are for atoms at rest. Vzz is the tensor's principal value of largest size. A coupling is the size of eQVzz/h, for the isotope's tabulated quadrupole moment Q (Stone, IAEA, INDC(NDS)-0833, 2021). A site's number counts its element's sites in the structure's order.", "Spin–orbit coupling is left out, which can move the gradients at and beside Ir. In our tests it moved some heavy elements' by next to nothing, and Bi's in Bi₂Se₃ by over half.", "The gradients are those of the magnetic state, whose order, uneven filling of the orbitals or slight distortion can give a site a gradient or an asymmetry that the structure's symmetry forbids. Where it makes a site's atoms differ, the largest is given. An NQR line leaves out the hyperfine field of that order, which would split it.", "The remaining notes are on the crystal's structure and ground state.", "r²SCAN can give a metal moments that are too large, or that the real one lacks, and can choose the wrong order."], "caution": "Some of these results are doubtful; see the notes after them.", "values": {"sites": {"V1": {"Vzz_1e21_V_per_m2": -1.35, "asymmetry": 0.56, "isotope": "51V", "quadrupole_coupling_size_MHz": 1.69, "highest_NQR_line_MHz": 0.351}, "V2": {"Vzz_1e21_V_per_m2": -1.56, "asymmetry": 0.49, "isotope": "51V", "quadrupole_coupling_size_MHz": 1.96, "highest_NQR_line_MHz": 0.409}, "V3": {"Vzz_1e21_V_per_m2": -0.84, "asymmetry": 0.98, "isotope": "51V", "quadrupole_coupling_size_MHz": 1.06, "highest_NQR_line_MHz": 0.203}, "Ru": {"Vzz_1e21_V_per_m2": -3.32, "asymmetry": 0.46, "isotope": "101Ru", "quadrupole_coupling_size_MHz": 36.9, "highest_NQR_line_MHz": 10.7}, "Ir1": {"Vzz_1e21_V_per_m2": -3.84, "asymmetry": 0.83, "Vzz_axis": "along b", "isotope": "191Ir", "quadrupole_coupling_size_MHz": 75.8, "highest_NQR_line_MHz": 42.1}, "Ir2": {"Vzz_1e21_V_per_m2": 2.76, "asymmetry": 0.18, "Vzz_axis": "along its bonds to Ru and V", "isotope": "191Ir", "quadrupole_coupling_size_MHz": 54.4, "highest_NQR_line_MHz": 27.4}, "Ir3": {"Vzz_1e21_V_per_m2": -5.37, "asymmetry": 0.73, "Vzz_axis": "along b", "isotope": "191Ir", "quadrupole_coupling_size_MHz": 106, "highest_NQR_line_MHz": 57.5}, "Ir4": {"Vzz_1e21_V_per_m2": -10.0, "asymmetry": 0.22, "Vzz_axis": "along b", "isotope": "191Ir", "quadrupole_coupling_size_MHz": 198, "highest_NQR_line_MHz": 99.9}, "Ir5": {"Vzz_1e21_V_per_m2": -6.41, "asymmetry": 1.0, "isotope": "191Ir", "quadrupole_coupling_size_MHz": 126, "highest_NQR_line_MHz": 73.0}, "Ir6": {"Vzz_1e21_V_per_m2": -7.02, "asymmetry": 0.38, "Vzz_axis": "along b", "isotope": "191Ir", "quadrupole_coupling_size_MHz": 138, "highest_NQR_line_MHz": 70.9}}}, "structure": {"cell": {"a": 7.201, "b": 4.318, "c": 9.383, "beta": 109.27}, "sites": [["V", "2e", 0.0881, 0.25, 0.2329], ["V", "2e", 0.3012, 0.25, 0.0316], ["V", "2e", 0.6942, 0.25, 0.6306], ["Ru", "2e", 0.9036, 0.25, 0.4338], ["Ir", "2e", 0.0968, 0.25, 0.7318], ["Ir", "2e", 0.2961, 0.25, 0.531], ["Ir", "2e", 0.4948, 0.25, 0.3303], ["Ir", "2e", 0.5005, 0.25, 0.8335], ["Ir", "2e", 0.6997, 0.25, 0.1319], ["Ir", "2e", 0.8921, 0.25, 0.929]], "relaxed_in": "r²SCAN", "starting_structure": "a calculated one from the Alexandria database"}, "ground_state": {"method": "r²SCAN", "program": "dft", "energy_above_hull_meV_per_atom": 30, "magnetic_order": "ferromagnetic", "kind_of_order_is_decided_in_this_method": false}, "notes_on_the_results": {"notes": ["By Löwdin's projections in the DFT code, Ir4's d orbitals hold 7.87 electrons, and dxy + dx²−y² − (dxz + dyz)/2 − dz² is 0.00, with z along the axis of Vzz; Ir5's d orbitals hold 7.89 electrons, and dxy + dx²−y² − (dxz + dyz)/2 − dz² is 0.00, with z along the axis of Vzz; Ir6's d orbitals hold 7.91 electrons, and dxy + dx²−y² − (dxz + dyz)/2 − dz² is −0.04, with z along the axis of Vzz. These counts move charge from anions to cations, so they compare only between sites with like neighbours, and to about 0.03 electron. A positive imbalance makes Vzz more positive, but uneven p orbitals, which aren't counted, often outweigh it.", "The gradient at Ir1, Ir2, Ir3, Ir4, Ir5 and Ir6 is less sure than the known error says.", "At V1, V2, V3 and Ru, a coarser mesh of k-points may change the gradient by up to a quarter, or by 0.04 × 10²¹ V/m² where it is small.", "Where the asymmetry is near 1, Vzz's sign and axis say little.", "The remaining notes are on the crystal's structure and ground state.", "The magnetic order is undecided, since the lowest states are too close to rank with confidence."]}, "run_times": {"this_property": ["r²SCAN single point with electric field gradients (20 atoms, 700 k-points, spin-polarised): 5.8 min on 16 vCPUs (Intel Xeon).", "r²SCAN single point with electric field gradients on a coarser k-mesh as a check (20 atoms, 320 k-points, spin-polarised): 3.4 min on 16 vCPUs (Intel Xeon).", "r²SCAN single point (20 atoms, 320 k-points, spin-polarised): 3.0 min on 16 vCPUs (Intel Xeon).", "Together these used 3.3 vCPU-hours."]}}